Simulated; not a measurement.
{"material": "amorphous Ta₅₄Ti₃₆Hf₁₀ oxide", "nominal_atomic_percent": {"Hf": 3.06, "O": 69.42, "Ta": 16.51, "Ti": 11.01}, "how_its_cells_were_made": "The learned potential PET-MAD-S 1.6 cooled 6 melts of about 99 atoms (starting temperature 3700 to 4300 K) at 81 to 95 K/ps, with its pressure corrected to DFT's, to 45% of their starting temperature, and then to 300 K in a few ps. VASP, in r²SCAN+rVV10 without spin, then relaxed each glass's atoms and volume at 0 K. Springs kept the hot anions from pairing. So fast a quench leaves more disorder than a real glass has, and the composition may really crystallise or unmix.", "cell": "Number 5 of 6. One cell's values scatter about the glass's.", "atoms_in_the_cell": {"Hf": 3, "O": 71, "Ta": 18, "Ti": 10}, "structure": {"method": "A learned potential's quench, last relaxed in r²SCAN+rVV10 by our DFT code.", "cubic_cell_side_angstrom": 11.095, "positions_angstrom": {"Hf": [[0.53, 9.45, 3.84], [4.99, 5.2, 2.83], [1.76, 3.44, 2.06]], "O": [[8.41, 8.84, 6.9], [1.69, 9.31, 9.96], [4.42, 9.68, 5.62], [2.19, 2.71, 3.97], [9.6, 1.97, 10.72], [10.89, 10.86, 10.93], [9.01, 5.96, 2.48], [0.08, 2.12, 2.91], [1.7, 3.29, 6.28], [8.24, 1.42, 4.83], [7.48, 0.1, 9.65], [0.43, 5.17, 2.08], [7.07, 2.0, 7.33], [8.23, 8.39, 1.88], [6.06, 10.51, 7.5], [2.19, 4.5, 0.17], [9.13, 0.63, 1.92], [0.09, 6.22, 7.09], [4.76, 3.46, 3.97], [3.16, 7.18, 6.68], [6.1, 9.12, 0.77], [9.27, 6.41, 4.97], [7.94, 3.95, 5.75], [6.34, 1.98, 1.8], [5.02, 4.42, 0.84], [2.89, 5.03, 2.72], [1.0, 0.17, 4.81], [8.49, 3.22, 2.92], [6.8, 10.81, 3.18], [1.21, 5.57, 4.75], [2.09, 8.18, 4.32], [8.28, 4.32, 9.38], [9.05, 9.47, 10.49], [0.07, 9.1, 6.09], [2.18, 10.9, 7.2], [4.85, 0.71, 10.55], [6.94, 8.07, 9.35], [11.01, 7.55, 0.31], [4.48, 1.41, 8.06], [3.38, 2.34, 1.38], [10.4, 3.66, 4.86], [2.47, 7.47, 1.91], [4.32, 4.37, 6.53], [8.47, 6.42, 7.79], [10.5, 1.34, 6.2], [4.44, 6.42, 4.38], [9.65, 9.48, 4.03], [5.77, 5.57, 8.88], [8.38, 6.62, 10.93], [10.32, 4.66, 10.83], [4.06, 6.93, 10.81], [4.0, 9.79, 8.66], [6.39, 2.68, 10.09], [6.8, 5.21, 3.71], [0.7, 10.6, 2.24], [0.91, 2.24, 0.61], [7.2, 8.13, 4.19], [4.56, 8.92, 3.15], [0.74, 3.31, 9.09], [10.49, 8.06, 8.74], [9.98, 3.78, 7.35], [2.18, 0.97, 9.82], [9.25, 1.73, 8.38], [4.03, 1.27, 5.61], [11.02, 7.59, 3.04], [10.54, 10.65, 8.41], [3.14, 5.56, 8.79], [3.54, 9.82, 0.73], [3.84, 3.22, 9.96], [5.67, 7.47, 6.89], [5.52, 6.97, 1.97]], "Ta": [[0.36, 4.64, 6.17], [10.14, 6.03, 0.91], [8.7, 2.37, 6.45], [3.2, 10.54, 10.14], [3.78, 7.97, 5.09], [9.35, 0.31, 9.77], [9.91, 3.38, 9.36], [4.07, 8.04, 1.2], [6.39, 9.06, 2.75], [6.18, 1.31, 8.89], [4.16, 10.93, 7.0], [7.81, 1.4, 2.94], [5.04, 2.42, 0.48], [0.39, 10.79, 6.76], [9.01, 7.78, 3.59], [8.48, 4.71, 4.1], [3.61, 3.02, 5.31], [4.43, 5.95, 7.52]], "Ti": [[2.01, 2.75, 10.23], [11.07, 8.96, 10.2], [10.94, 0.82, 1.38], [7.55, 5.98, 9.24], [0.53, 2.02, 4.62], [9.82, 7.53, 7.2], [6.78, 8.75, 7.59], [3.73, 5.08, 10.51], [7.68, 8.42, 11.05], [1.51, 6.38, 3.13]]}}, "density": {"method": "The volume that VASP's r²SCAN+rVV10 gave after the learned potential's quench.", "known_error": "It was 4% from the measured density (root mean square) in 45 oxide glasses and dense films.", "g_per_cm3": 6.57}, "thermal_conductivity": {"method": "Calculated by the harmonic theory of Allen and Feldman, in r²SCAN+rVV10 without spin, by our plane-wave PAW DFT code. That relaxed the cell's atoms again at its volume, to 0.003 eV/Å, and found its force constants by perturbation theory, at 500 eV and Γ. They were interpolated to 4×4×4 wavevectors, with the long-ranged forces of the Born charges. A mode's diffusivity sums its couplings to the others by the heat flux, and we gave that sum's delta function a Gaussian's standard deviation of 1.1 meV, which is four spacings of the lower half of the modes. The modes have Bose–Einstein statistics, and the structure is frozen at every temperature. Anharmonicity, the long free paths of sound waves, any electrons' heat and a film's interfaces are left out.", "known_error": "It usually reads low, and it failed its check on films. For about 55 bulk oxide glasses at room temperature, it gave a median 0.8 of the measured value, and 0.65 to 1.1 for eight in ten. About a quarter of those were measured as diffusivities, which we multiplied by our own heat capacities. For 19 oxide and nitride films the median was 0.8 too, but that range was 0.5 to 1.6, and it predicted the changes between one laboratory's films no better than assuming none. In–Zn and In–Ga–Zn oxides read 0.45 to 0.75, and no oxide of Hf or Zr could be checked. Other temperatures are nearly unchecked, and the cold values can be much lower still, as Si₃N₄'s was at 100 K.", "cautions": ["Some of these results are doubtful; see the notes after them."], "at_300_k_w_per_m_k": 0.739, "along_x_y_and_z_at_300_k_w_per_m_k": [0.711, 0.744, 0.762], "by_temperature_w_per_m_k": {"100 K": 0.381, "150 K": 0.516, "200 K": 0.613, "250 K": 0.685, "300 K": 0.739, "400 K": 0.809, "500 K": 0.851, "600 K": 0.877}, "notes_on_the_results": {"cautions": ["In this cell, some interpolated modes away from Γ are imaginary, and are left out."]}}, "dielectric_response": {"method": "Perturbation theory in r²SCAN+rVV10 by our DFT code, on a shifted 2×2×2 mesh, with the ions' part from the harmonic modes at Γ. One soft mode can dominate that part in a cell.", "known_error": "These weren't themselves checked against measurements. In 356 oxide cells both constants were a median 2% above those of a method in VASP, whose static constant erred by about 25% against measured oxides. That one was 1.6 to 1.8 times too high for five of nine films with much La or Zr, and only 0.4 to 0.6 of the four highest measured constants, those of Nb₂O₅, SrTa₂O₆, LaLuO₃ and a bismuth borate.", "electronic_dielectric_constant": 4.51, "static_dielectric_constant": 23.7, "mean_born_charges_e": {"Hf": 5.52, "O": -2.53, "Ta": 6.21, "Ti": 5.11}}, "run_times": ["r²SCAN+rVV10 relaxation, perturbation theory with a field and Allen–Feldman sums in our DFT code (102 atoms): 664 s on 16 vCPUs (AMD EPYC)."]}